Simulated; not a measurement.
{"formula": "CaCrP2O7", "space_group": "P-1", "property": "band gap", "method": {"name": "HSE06, without phonons or spin–orbit coupling", "program": "dft", "known_error": "In our tests on 44 magnetic insulators of 3d metals, HSE06 missed the measured gap, mostly an edge of absorption, by 0.7 eV on average, and was usually too wide."}, "notes": ["The least direct gap is taken within one spin.", "Excitations within a partly filled d shell can absorb light far below this gap.", "Coordinates of k are in the reciprocal axes of the conventional cell.", "The remaining notes are on the crystal's structure and ground state.", "r²SCAN+U can choose the wrong magnetic order, or give one to a crystal that really has none."], "caution": "The crystal's structure or ground state is in some doubt; see the notes after the results.", "structure": {"cell": {"a": 6.398, "b": 6.45, "c": 7.052, "alpha": 67.43, "beta": 84.96, "gamma": 82.29}, "sites": [["Ca", "2i", 0.151, 0.226, 0.353], ["Cr", "2i", 0.333, 0.3988, 0.7388], ["P", "2i", 0.1611, 0.7359, 0.2377], ["P", "2i", 0.3638, 0.8656, 0.8227], ["O", "2i", 0.0136, 0.4004, 0.7714], ["O", "2i", 0.0908, 0.8848, 0.3562], ["O", "2i", 0.2211, 0.8999, 0.0118], ["O", "2i", 0.2524, 0.7138, 0.7544], ["O", "2i", 0.3516, 0.5625, 0.3227], ["O", "2i", 0.357, 0.109, 0.6641], ["O", "2i", 0.4169, 0.2329, 0.1031]], "relaxed_in": "r²SCAN+U (U = 1 eV on Cr)", "starting_structure": "a calculated one from the Materials Project"}, "values": {"band_gap_eV": 4.12, "gap_type": "indirect", "valence_top_at": "zone-boundary point k = (0.5, 0.5, 0)", "conduction_bottom_at": "Γ", "least_direct_gap_eV": 4.19, "least_direct_gap_at": "Γ", "sizes_of_the_largest_moments_within_atomic_spheres_μB": {"Cr": 3.17}}, "ground_state": {"method": "r²SCAN+U", "program": "dft", "energy_above_hull_meV_per_atom": 26, "band_gap_eV": 2.24, "magnetic_order": "ferromagnetic", "kind_of_order_is_decided_in_this_method": false}, "notes_on_the_results": {"notes": ["Both edges belong to the majority spin.", "The remaining notes are on the crystal's structure and ground state.", "Another structure of this formula, a measured one (COD 1534853) in space group P-1 too but with its atoms arranged differently, lies 10 meV per atom below the crystal.", "The magnetic order is undecided, since the lowest states are too close to rank with confidence."]}, "run_times": {"this_property": ["HSE06 single point with band energies (22 atoms, 36 k-points, bands at 3 k-points, spin-polarised): 50 s on 16 vCPUs (AMD EPYC)."]}}